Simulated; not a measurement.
{"material": "Pnma LaScO₃(100) on Fm-3m Ir(100)", "what": "A dielectric film's permittivity, and the inverse capacitance of its ideal interface, calculated in r²SCAN+rVV10", "check_against_measurements": "The interface capacitance from this method failed its check against measurements, so it is only an ideal, abrupt interface's and shouldn't be taken for a real device's. On six measured capacitors it did worse than guessing, being about 60 m²/F too low for two of amorphous Al₂O₃, for which sapphire stood in, and from 7 too low to 9 too high for the others. The permittivities were far better than guessing, but also missed the bars that were set beforehand: the static one through a few crystals with soft modes, and the electronic one narrowly.", "cell": {"method": "Both lattices are from r²SCAN+rVV10 in VASP, and the electrode is strained to fit the film. This is the pair's smallest fit, whose faces needn't be those that would grow. The learned potential PET-MAD, with D3's dispersion, relaxed 32 placings and chose the endings and how the two lie. r²SCAN+rVV10 in our DFT code then relaxed the stack to 0.01 eV/Å, within any symmetry that it nearly had, and with the electrode's last 3 Å held where that potential left it. The DFT runs have no spin. It wasn't searched for unstable modes, and nothing tests whether the two would react.", "film": {"bulk_lattice_lengths_A": [5.786, 8.083, 5.672], "atoms": 90, "thickness_between_outer_atoms_A": 25.0, "plane_at_the_interface_before_relaxing": "2 O"}, "electrode": {"bulk_lattice_lengths_A": [3.833, 3.833, 3.833], "atoms": 30, "thickness_between_outer_atoms_A": 7.5, "plane_at_the_interface_before_relaxing": "6 Ir", "strain_in_the_plane": "+4.7% and −0.6%"}, "shortest_distance_across": "2.00 Å, from the electrode's Ir to the film's O"}, "definitions": "The permittivity is along the film's normal. For a film of thickness t, 1/C per area is t/(ε ε₀) plus this one interface's inverse capacitance, and a capacitor's other interface adds its own. t counts from where the film would begin if all its atoms had the density of its middle, and each Å by which that plane is moved into the film adds 11.29/ε m²/F. A negative value only means that the film acts thinner than t. The added oxide thickness is the same quantity in Å of SiO₂. The electrode's imperfect screening is included. A small part of that, the Fermi level's rise within its bands, was worked out from its levels outside the program. Here t counts from 1.11 Å above the electrode's highest atom. Our DFT code's own output counts t from the input's dielectric_boundary, midway between the two sides, and lacks that small part, so it prints another value.", "with_relaxed_ions": {"method": "r²SCAN+rVV10, on 5×3 k-points with 0.15 eV of Gaussian smearing. A charged sheet over the film draws in 3×10¹² electrons per cm², and the values come from a straight line through the potential's change in the film. The ions relax in its field, at 0 K, with the film free along its normal and in shear but clamped in its plane. Constant forces cancel those that the first relaxation left.", "program": "Our DFT code (PAW, 500 eV)", "known_error": "The permittivity was a median of 4% from measurements at room temperature, on 39 crystals, but four of the five measured above 30 came out 18 to 110% too high. The inverse capacitance failed its check, and in trials on about 40 stacks a thicker film, a tighter relaxation or an electrode's finer k-mesh moved it by up to 0.8 m²/F, but for one that then fell into another structure.", "warnings": ["Some of these results are doubtful; see the notes after them."], "errors_from_the_lines_bend_and_any_leak_alone": {"permittivity": 0.6, "inverse_capacitance_m2_per_F": 0.1}, "static_permittivity": 27.9, "inverse_interface_capacitance_m2_per_F": 0.2, "added_oxide_thickness_A": 0.1, "notes_on_the_results": {"warnings": ["The gate stack's results may be inaccurate because the permittivity varies by 2.1% near the middle of the film. Use a thicker film of one material."]}}, "with_frozen_ions": {"method": "r²SCAN+rVV10, on 5×3 k-points with 0.15 eV of Gaussian smearing. A charged sheet over the film draws in 3×10¹² electrons per cm², and the values come from a straight line through the potential's change in the film. The ions are frozen.", "program": "Our DFT code (PAW, 500 eV)", "known_error": "The permittivity was 5% too high on average, against 36 measured crystals. This inverse capacitance wasn't compared with measurements. A k-mesh twice as fine moved it by up to 0.3 m²/F on ten electrodes. VASP repeated it within 0.5 on five of the six stacks that had a value in both codes.", "errors_from_the_lines_bend_and_any_leak_alone": {"permittivity": 0.002, "inverse_capacitance_m2_per_F": 0.02}, "electronic_permittivity": 4.65, "inverse_interface_capacitance_m2_per_F": -0.7, "added_oxide_thickness_A": -0.2}, "bulk_crystal": {"method": "The dielectric response of the film's bulk crystal in r²SCAN+rVV10, along the film's normal, at 0 K and in a fixed cell", "program": "our DFT code", "known_error": "Against measurements, the electronic value was 5% too high on average (41 crystals). The static one was a median of 5% off (43), but up to 60% too high where a mode is soft, and over three times too high in rutile.", "pressure_at_this_lattice_GPa": -0.8, "static_permittivity": 28.2, "electronic_permittivity": 4.65}, "structure": {"about": "As relaxed above. The first 90 atoms are the film's.", "cell_in_the_plane_A": [[5.672, 0.0], [0.0, 8.083]], "symbols": "O O La O Sc Sc O La O O O O La O Sc Sc O La O O O O La O Sc Sc O La O O O O La O Sc Sc O La O O O O La O Sc Sc O La O O O O La O Sc Sc O La O O O O La O Sc Sc O La O O O O La O Sc Sc O La O O O O La O Sc Sc O La O O Ir Ir Ir Ir Ir Ir Ir Ir Ir Ir Ir Ir Ir Ir Ir Ir Ir Ir Ir Ir Ir Ir Ir Ir Ir Ir Ir Ir Ir Ir", "positions_A": "3.70 3.91 40.02; 3.70 0.10 40.02; 2.92 6.05 39.30; 0.48 2.00 39.39; 5.48 0.08 39.10; 5.48 3.93 39.10; 5.28 6.05 39.03; 2.78 2.00 38.99; 1.61 4.40 38.00; 1.61 7.69 38.00; 4.53 3.63 37.38; 4.53 0.38 37.38; 0.08 6.05 36.56; 2.27 2.00 36.45; 2.79 0.00 36.29; 2.79 4.01 36.29; 3.35 6.05 36.21; 5.60 2.00 35.98; 1.15 4.45 35.08; 1.15 7.64 35.08; 3.96 3.63 34.56; 3.96 0.38 34.56; 2.75 6.05 33.66; 0.52 2.00 33.56; -0.03 -0.03 33.38; -0.03 4.04 33.38; 5.08 6.05 33.20; 2.87 2.00 33.14; 1.65 4.46 32.21; 1.65 7.64 32.21; 4.49 3.61 31.68; 4.49 0.40 31.68; 0.04 6.05 30.74; 2.26 2.00 30.69; 2.81 -0.02 30.50; 2.81 4.03 30.50; 3.36 6.05 30.31; 5.59 2.00 30.25; 1.13 4.44 29.32; 1.13 7.65 29.32; 3.97 3.61 28.80; 3.97 0.40 28.80; 2.75 6.05 27.86; 0.52 2.00 27.79; -0.03 -0.02 27.61; -0.03 4.03 27.62; 5.09 6.05 27.44; 2.87 2.00 27.37; 1.65 4.45 26.44; 1.64 7.64 26.43; 4.48 3.61 25.91; 4.48 0.40 25.91; 0.03 6.05 24.98; 2.25 2.00 24.92; 2.80 -0.02 24.73; 2.80 4.03 24.73; 3.36 6.05 24.54; 5.58 2.01 24.49; 1.12 4.44 23.56; 1.13 7.65 23.55; 3.96 3.59 23.03; 3.96 0.41 23.03; 2.74 6.05 22.08; 0.52 2.00 22.01; -0.04 -0.01 21.85; -0.04 4.03 21.86; 5.09 6.05 21.69; 2.87 2.01 21.59; 1.64 4.41 20.68; 1.62 7.67 20.65; 4.45 3.60 20.18; 4.45 0.41 20.16; 0.02 6.06 19.21; 2.31 2.00 19.01; 2.81 8.04 18.96; 2.80 4.05 18.98; 3.34 6.04 18.88; 5.59 2.02 18.76; 1.08 4.48 17.83; 1.15 7.61 17.71; 4.00 3.74 17.27; 4.01 0.23 17.25; 2.78 6.02 16.36; 0.39 1.99 16.45; -0.02 0.00 15.98; -0.03 4.01 16.01; 5.11 6.07 15.69; 2.79 1.99 16.10; 1.89 4.07 15.38; 1.82 7.80 14.99; 1.83 3.72 6.00; 3.25 2.37 7.78; 1.83 3.73 9.69; 3.20 2.36 11.58; 1.85 3.74 13.40; 1.83 1.02 6.00; 3.25 7.76 7.78; 1.83 1.01 9.70; 3.33 7.74 11.62; 1.83 1.07 13.39; 1.83 6.41 6.00; 3.25 5.07 7.78; 1.84 6.42 9.69; 3.26 5.09 11.61; 1.86 6.40 13.37; 4.67 3.72 6.00; 0.41 2.37 7.78; 4.68 3.72 9.68; 0.45 2.37 11.61; 4.66 3.68 13.34; 4.67 1.02 6.00; 0.41 7.76 7.78; 4.67 1.03 9.71; 0.36 7.75 11.59; 4.66 1.05 13.39; 4.67 6.41 6.00; 0.41 5.07 7.78; 4.67 6.41 9.70; 0.43 5.08 11.61; 4.69 6.37 13.53"}, "run_times": ["structure search with the learned potential PET-MAD and D3 (120 atoms): 222 s on 16 vCPUs (AMD EPYC).", "r²SCAN+rVV10 relaxation of the stack in our DFT code (120 atoms): 681 s on 16 vCPUs (AMD EPYC).", "r²SCAN+rVV10 gating of the stack with frozen ions in our DFT code (120 atoms): 996 s on 16 vCPUs (AMD EPYC).", "r²SCAN+rVV10 gating of the stack with relaxed ions in our DFT code (120 atoms): 3,047 s on 32 vCPUs (AMD EPYC).", "r²SCAN+rVV10 dielectric response of the bulk crystal in our DFT code (20 atoms): 153 s on 16 vCPUs (AMD EPYC)."]}